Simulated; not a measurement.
{"formula": "Ca6CuZn", "space_group": "I4/mmm", "property": "electric field gradients and quadrupole couplings", "method": {"name": "r²SCAN", "program": "dft", "known_error": "In our tests on 74 crystals, 83 quadrupole couplings of various elements lay typically 10% from the measured ones, and within 25% four times in five, though small ones can be far off."}, "notes": ["The gradients are for atoms at rest. Vzz is the tensor's principal value of largest size. A coupling is the size of eQVzz/h, for the isotope's tabulated quadrupole moment Q (Stone, IAEA, INDC(NDS)-0833, 2021). A site's number counts its element's sites in the structure's order."], "caution": "Some of these results are doubtful; see the notes after them.", "values": {"sites": {"Ca1": {"Vzz_1e21_V_per_m2": -0.5, "asymmetry": 0.0, "isotope": "43Ca", "quadrupole_coupling_size_MHz": 0.495, "highest_NQR_line_MHz": 0.106}, "Ca2": {"Vzz_1e21_V_per_m2": 0.18, "asymmetry": 0.82, "isotope": "43Ca", "quadrupole_coupling_size_MHz": 0.176, "highest_NQR_line_MHz": 0.035}, "Cu": {"Vzz_1e21_V_per_m2": 0.64, "asymmetry": 0.0, "Vzz_axis": "along c", "isotope": "63Cu", "quadrupole_coupling_size_MHz": 3.43, "highest_NQR_line_MHz": 1.71}, "Zn": {"Vzz_1e21_V_per_m2": -0.18, "asymmetry": 0.0, "isotope": "67Zn", "quadrupole_coupling_size_MHz": 0.542, "highest_NQR_line_MHz": 0.163}}}, "structure": {"cell": {"a": 5.23, "c": 19.077}, "sites": [["Ca", "4e", 0, 0, 0.2509], ["Ca", "8g", 0, 0.5, 0.0909], ["Cu", "2a", 0, 0, 0], ["Zn", "2b", 0, 0, 0.5]], "relaxed_in": "r²SCAN", "starting_structure": "a calculated one from the Alexandria database"}, "ground_state": {"method": "r²SCAN", "program": "dft", "energy_above_hull_meV_per_atom": 45, "magnetic_order": "none"}, "notes_on_the_results": {"notes": ["By Löwdin's projections, Cu's d orbitals hold 9.79 electrons, and dxy + dx²−y² − (dxz + dyz)/2 − dz² is 0.00, with z along the axis of Vzz. These counts move charge from anions to cations, so they compare only between sites with like neighbours, and to about 0.03 electron. A positive imbalance makes Vzz more positive, but uneven p orbitals, which aren't counted, often outweigh it.", "At Ca1, Ca2 and Zn, a coarser mesh of k-points may change the gradient by up to a quarter, or by 0.04 × 10²¹ V/m² where it is small.", "Where the asymmetry is near 1, Vzz's sign and axis say little."]}, "run_times": {"this_property": ["r²SCAN single point with electric field gradients (8 atoms, 1,728 k-points): 15 s on 16 vCPUs (AMD EPYC).", "r²SCAN single point with electric field gradients (8 atoms, 800 k-points): 26 s on 4 vCPUs (AMD EPYC).", "r²SCAN single point (8 atoms, 392 k-points): 18 s on 4 vCPUs (AMD EPYC).", "Together these used 6.9 vCPU-minutes."]}}